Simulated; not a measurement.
{"formula": "Ti2Co3Zn2", "space_group": "R-3m", "property": "magnetic ordering temperature, exchange couplings and magnons", "method": {"name": "r²SCAN linear response, with a classical Monte Carlo", "program": "The DFT code and UppASD 6.0.2"}, "notes": ["The spins are turned slightly, with all the electrons free to relax, and the energy is mapped on E = −Σ J e·e over pairs of unit vectors, so a positive J favours parallel spins.", "The model leaves out anisotropy, which can hold a collinear order against a small gain.", "The Curie–Weiss temperature is much rougher than an ordering temperature, and can have the wrong sign where couplings compete.", "A coupling's neighbours are the number of such pairs that an atom of its first site has, on average.", "An element's sites are numbered as they come in the structure.", "The remaining notes are on the crystal's structure and ground state.", "r²SCAN puts the magnetic metals Cr, Fe and Co too low in energy beside many of their compounds, so one that has been made can seem unstable, most of all where that element is among its competing phases.", "r²SCAN can give a metal moments that are too large, or that the real one lacks, and can choose the wrong order."], "structure": {"cell": {"a": 4.128, "c": 18.911}, "sites": [["Ti", "6c", 0, 0, 0.3862], ["Co", "3a", 0, 0, 0], ["Co", "6c", 0, 0, 0.2581], ["Zn", "6c", 0, 0, 0.1318]], "relaxed_in": "r²SCAN", "starting_structure": "a calculated one from the Alexandria database"}, "values": {"neel_temperature_K": null, "mean_field_temperature_K": 232, "curie_weiss_temperature_K": 90, "model_keeps_the_order": false, "magnon_bandwidth_meV": null, "mean_spins_with_what_they_induce_μB": {"Co1": 0.64, "Co2": 0.48}, "chief_couplings": [{"pair": "Co1–Co2", "distance_Å": 2.78, "neighbours": 6, "spins": "parallel", "J_meV": 18.6}, {"pair": "Co2–Co2", "distance_Å": 3.71, "neighbours": 3, "spins": "parallel", "J_meV": -10.8}, {"pair": "Co2–Co2", "distance_Å": 4.13, "neighbours": 6, "spins": "parallel", "J_meV": 1.2}, {"pair": "Co2–Co2", "distance_Å": 4.2, "neighbours": 3, "spins": "opposed", "J_meV": -6.3}, {"pair": "Co2–Co2", "distance_Å": 5.55, "neighbours": 3, "spins": "parallel", "J_meV": 2.9}, {"pair": "Co1–Co1", "distance_Å": 4.13, "neighbours": 6, "spins": "parallel", "J_meV": -6.3}, {"pair": "Co1–Co1", "distance_Å": 7.9, "neighbours": 6, "spins": "opposed", "J_meV": -1.3}]}, "ground_state": {"method": "r²SCAN", "program": "dft", "energy_above_hull_meV_per_atom": 116, "magnetic_order": "antiferromagnetic"}, "notes_on_the_results": {"notes": ["In this calculation it is a metal. The moment on Ti (0.52 μB) counts as induced, and not as a spin. Induced moments are by Hirshfeld's partitioning.", "All of one atom's couplings add up to: Co1 +69.5, Co2 +53.7 meV. In such a sum each counts as positive where it favours this order. The model fades them out between 12 and 24 Å, and each sum is of the faded ones, though the chief couplings are given whole. In the model, parallel spins lie 20 meV per spin above this order, with the structure held.", "Cooling periodic samples in UppASD finds nothing that counts as another order, but minimising the model's energy in our own scripts finds a coplanar state, such as a spiral, 0.03 meV per spin below this order. That gain is 0.1% of that state's energy. In that state the Co1–Co2 pairs at 2.78 Å that are parallel in this order have a mean cosine of +0.98, and the Co1–Co1 pairs at 4.13 Å that are parallel in this order have a mean cosine of +0.93.", "In a classical Monte Carlo (UppASD) a sample that wasn't shaped for the lower state orders at 91 K, against 232 K in mean field. Since that state isn't the collinear order that was calculated, only the mean-field figure, which is nearly the same for both, is given as a value. In two directions or three the order has next to no stiffness against a slow twist, since its couplings are weak there, or cancel. The Monte Carlo's figure then rests on what little holds the order together, and on the shape of the sample that was simulated, so it isn't given as a value. Whether and where the real crystal orders would also depend on quantum fluctuations and on the anisotropy, which is left out.", "The response is on a k-mesh of 675 points, with a smearing of 0.1 eV.", "A metal's distant couplings converge slowly. In our test on 142 metals of up to 16 atoms, by the force theorem, a k-mesh 1.5 times as fine, with the couplings faded out by 36 Å, changed the mean-field temperature by a median 1%. It changed those stiffnesses and magnon speeds that we would give as values by a median 3%, and one in ten by over 14%, and it reversed the order's stability against small turns in 9 of the metals."]}, "run_times": {"this_property": ["r²SCAN single point (14 atoms, 100 k-points, spin-polarised, light settings): 6 s on 4 vCPUs (AMD EPYC).", "r²SCAN single point with exchange couplings (14 atoms, 675 k-points, spin-polarised): 18 min on 16 vCPUs (Intel Xeon).", "UppASD, classical Heisenberg Monte Carlo temperature scan with the model's ground state and spin waves (6 spins and 5,608 couplings per cell, supercells of some thousands of spins): 6.7 min on 4 vCPUs (Intel Xeon).", "Together these used 5.2 vCPU-hours."]}}